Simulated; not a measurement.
{"formula": "GeO2", "space_group": "P4_2/mnm", "property": "a dopant's or impurity's charge states, levels and formation energy", "of": {"defect": "interstitial Ta"}, "series": ["Guests between the atoms in GeO2 (P4_2/mnm)", "Ta between the atoms in different crystals"], "results": {"r²SCAN": {"method": {"name": "r²SCAN supercell at one k-point, searched from several starting structures in PBEsol, with more supplied afterwards, corrected for its size, and set against HSE06's band edges, with the energies of the states that are stable or nearly so from a larger supercell of 234 atoms", "program": "VASP 6.6.1 for the supercells and the alignment of the band edges, and our DFT code for the host's permittivities, gap in HSE06 and competing phases, with our own scripts for the search, the relaxations and the size correction", "known_error": "As it's run here, against 10 measured levels of interstitials (all in Si or Ge), this method was 0.08 eV off on average, or 7% of the gap (18% at worst), where guessing mid-gap is 27% off. Any that it didn't find in the gap (2) count as at its edge. That passed our mark. As it's run here, against 33 measured levels of 4d and 5d metals on a site (21 in Si or Ge), this method was 0.18 eV off on average, or 14% of the gap (35% at worst), and mostly too high, where guessing mid-gap is 26% off. Any that it didn't find in the gap (5) count as at its edge. That passed our mark. The tests of the method as it's run here weren't blind: the calculation, and our rules for which values count, were refined after results on those cases had been seen, though nothing was fitted to them. Formation energies were checked only for 8 interstitial 3d metals in Si, and were 0.43 eV (16%) from measured ones on average, and mostly too low.", "formation_energies": "They are VASP's, all lowered by 0.78 eV, which is our DFT code's difference from it on single points at a charge of +5, each with its own elements. That is because VASP's PAW files here are lighter. The codes' difference can change with the guest's valence and bonds, so at another charge most of that shift may not apply."}, "values": {"host_band_gap_in_HSE06_eV": 3.76, "stable_charges": [5, 3, 1], "further_charges_may_be_stable": true, "transition_levels": [{"charges": "+5/+3", "above_valence_band_eV": 2.31, "below_conduction_band_eV": 1.44}, {"charges": "+3/+1", "above_valence_band_eV": null, "below_conduction_band_eV": null}], "formation_energy_with_fermi_level_at_valence_band_top_eV": {"+5": -6.62, "+4": -3.82, "+3": -2.0, "+2": 1.68, "+1": null}, "formation_energy_with_fermi_level_in_mid_gap_eV": 2.77, "growth_for_these_energies": {"favours_the_defect": "most", "chemical_potentials_from_elements_at_0_K_eV": {"Ta": -4.0}, "in_equilibrium_with": ["elemental Ge", "solid Ta₂O₅ (structure by analogy)"]}}, "bader_charges": {"method": "Bader's partition of r²SCAN's density in our DFT code, on VASP's structures and spins, in units of e. They are usually much smaller than formal charges.", "by_the_cell's_charge": {"+5": {"guest": 3.15, "nearest_neighbours": [{"element": "O", "count": 6, "mean_charge": -1.27, "in_the_perfect_crystal": -1.3}]}, "+3": {"guest": 3.08, "nearest_neighbours": [{"element": "O", "count": 6, "mean_charge": -1.28, "in_the_perfect_crystal": -1.3}]}, "+2": {"guest": 2.69, "nearest_neighbours": [{"element": "O", "count": 6, "mean_charge": -1.3, "in_the_perfect_crystal": -1.3}]}}}, "second_code": {"method": "Our DFT code repeated the stable states in r²SCAN as single points on VASP's structures and spins, with its own PAW files and its own energies of the elements. It then searched each for a lower electronic state, with the spin free and the atoms held. The structures, the band edges, any change in a larger supercell and any hydrogen-like estimate are taken from the first calculation, so those aren't checked.", "levels_above_valence_band": {"(+5/+3)": {"VASP_eV": 2.31, "dft_eV": 2.33, "difference_as_percent_of_the_gap": 0.5}}, "formation_energy_from_the_elements_in_mid_gap": {"dft_eV": -1.23, "difference_as_percent": -172.0}, "search_by_charge": {"+5": "It found no state more than 0.05 eV lower.", "+3": "It found no state more than 0.05 eV lower.", "+2": "It found no state more than 0.05 eV lower."}}, "g0w0": {"method": "Our DFT code ran G₀W₀ from r²SCAN, without spin–orbit coupling, on the host's own cell, with a k-mesh of 5×3×3, and on the defect's closed shells, with the supercell's 96 sites and one k-point. A closed shell's quasiparticle gives the level with the atoms held, and our own code corrects that for the cell's size, taking its charge as a point. VASP's energy of the relaxation that follows is added where an electron leaves, and subtracted where one arrives. A level that takes several electrons at once is the mean of its steps. These levels weren't converged in the cell's size or checked against measurements, and a d or f level can depend strongly on the functional from which G₀W₀ starts.", "host's_gap_eV": 4.47, "levels": {"(+5/+3)": {"r²SCAN's_level_as_percent_of_HSE06's_gap": 62, "G₀W₀'s_level_above_its_valence_band_eV": 2.43, "as_percent_of_its_gap": 54, "steps": [{"from_charge": 5, "to_charge": 4, "G₀W₀'s_level_with_the_atoms_held_eV": 3.7, "r²SCAN's_relaxation_energy_eV": 0.63, "change_in_a_larger_supercell_eV": 0.01}, {"from_charge": 3, "to_charge": 4, "G₀W₀'s_level_with_the_atoms_held_eV": 0.48, "r²SCAN's_relaxation_energy_eV": 1.51, "change_in_a_larger_supercell_eV": -0.2}]}}}}, "HSE06": {"method": {"name": "HSE06 supercell at one k-point, with the atoms relaxed from where r²SCAN left them after a search in PBEsol, and from the structures that were supplied afterwards, and corrected for its size, with r²SCAN's changes of energy in a larger supercell of 234 atoms", "program": "Our DFT code, after the semilocal runs in VASP 6.6.1, with our own scripts for the search, the relaxations and the size correction", "known_error": "As it's run here, against 9 measured levels of interstitials (all in Si or Ge), this method was 0.13 eV off on average, or 12% of the gap (28% at worst), where guessing mid-gap is 26% off. Any that it didn't find in the gap (2) count as at its edge. That missed our pass mark, since it lacked over a fifth of the levels. It gave no value for 1 more. As it's run here, against 33 measured levels of 4d and 5d metals on a site (21 in Si or Ge), this method was 0.12 eV off on average, or 10% of the gap (32% at worst), and mostly too high, where guessing mid-gap is 26% off. Any that it didn't find in the gap (6) count as at its edge. That passed our mark. The tests of the method as it's run here weren't blind: the calculation, and our rules for which values count, were refined after results on those cases had been seen, though nothing was fitted to them."}, "values": {"host_band_gap_eV": 3.78, "stable_charges": null, "transition_levels": [{"charges": "+5/+3", "above_valence_band_eV": 2.33, "below_conduction_band_eV": 1.44}, {"charges": "+3/+2", "above_valence_band_eV": 3.57, "below_conduction_band_eV": 0.21}, {"charges": "+2/+1", "above_valence_band_eV": null, "below_conduction_band_eV": null}, {"charges": "+1/0", "above_valence_band_eV": null, "below_conduction_band_eV": null}]}}, "DD-RSH-CAM": {"method": {"name": "DD-RSH-CAM supercell at one k-point, with the atoms relaxed from where r²SCAN left them after a search in PBEsol, and from the structures that were supplied afterwards, and corrected for its size, with r²SCAN's changes of energy in a larger supercell of 234 atoms", "program": "Our DFT code, after the semilocal runs in VASP 6.6.1, with our own scripts for the search, the relaxations and the size correction", "known_error": "As it's run here, against 9 measured levels of interstitials (all in Si or Ge), this method was 0.23 eV off on average, or 20% of the gap (54% at worst), and mostly too high, where guessing mid-gap is 26% off. Any that it didn't find in the gap (2) count as at its edge. That missed our pass mark, since it lacked over a fifth of the levels. It gave no value for 1 more. As it's run here, against 31 measured levels of 4d and 5d metals on a site (21 in Si or Ge), this method was 0.17 eV off on average, or 13% of the gap (32% at worst), and mostly too high, where guessing mid-gap is 25% off. Any that it didn't find in the gap (6) count as at its edge. That passed our mark. It gave no value for 2 more. The tests of the method as it's run here weren't blind: the calculation, and our rules for which values count, were refined after results on those cases had been seen, though nothing was fitted to them."}, "values": {"host_band_gap_eV": 5.19, "stable_charges": null, "transition_levels": [{"charges": "+5/+3", "above_valence_band_eV": 3.34, "below_conduction_band_eV": 1.86}, {"charges": "+3/+2", "above_valence_band_eV": 4.45, "below_conduction_band_eV": 0.74}, {"charges": "+2/+1", "above_valence_band_eV": null, "below_conduction_band_eV": null}, {"charges": "+1/0", "above_valence_band_eV": null, "below_conduction_band_eV": null}]}}}, "formation_energy_from_the_elements_in_mid_gap": {"about": "The guest comes from its element at 0 K, and any atom that it replaces returns to its own, so no compound limits their chemical potentials. The Fermi level is in the middle of HSE06's gap, and each method has its own lowest charge there. The elements have r²SCAN's structures and magnetic orders in each method, but for weak moments and moves worth under 0.05 eV, and any change that r²SCAN found in a larger supercell is added in each. Unless it's noted otherwise, the r²SCAN and rev-vdW-DF2 values are VASP's, shifted by our DFT code's difference from it on single points in r²SCAN. The HSE06 value comes from the same code and supercells as its levels, with no dispersion forces. The rev-vdW-DF2 value comes from single points in VASP on r²SCAN's structures and spins, at each charge within 0.5 eV of the lowest in r²SCAN. HSE06's and rev-vdW-DF2's formation energies haven't been checked against measurements. The shift of VASP's values is 0.78 eV downwards.", "r²SCAN": {"program": "VASP, shifted towards our DFT code", "charge": 5, "energy_eV": -1.23}, "HSE06": {"no_value": "It isn't settled in this method."}, "rev-vdW-DF2": {"program": "VASP, shifted towards our DFT code", "charge": 5, "energy_eV": -0.94}, "agreement": {"on_the_sign": "they agree", "spread_eV": 0.29, "spread_as_percent_of_the_mean_size": 27}}, "explaining_quantities": {"about": "These are for the first supercell, and the charges that came out stable, except those whose energy is only an estimate. Each functional relaxes from the last one's structure, and stops once it's predicted to gain under 8 meV more (16 in r²SCAN, after its first step), so distances may be a few hundredths of an Å off its own minimum, or still the last one's. One k-point can split bonds that should be equal, by as much as 6% for a soft centre in a narrow gap, and so a splitting of that size doesn't show a real distortion. A guest's move off its site may be false too. Orbitals are Kohn–Sham ones at the supercell's one k-point, which misses the band edges, and count from that functional's own valence-band top with no correction for the cell's charge, so they aren't transition levels. The nearest atoms needn't all be bonded.", "host_band_edges_on_r²SCAN's_structure_with_the_mean_potentials_aligned": {"r²SCAN": {"valence_band_top_eV": 0.0, "conduction_band_bottom_eV": 2.48}, "HSE06": {"valence_band_top_eV": -0.94, "conduction_band_bottom_eV": 2.82}}, "host_static_permittivity_in_r²SCAN_principal_values": [10.5, 14.3, 14.3], "r²SCAN": {"moments_and_shares": "within VASP's atomic spheres", "by_charge": {"+5": {"nearest_atoms_Å": {"O": [1.95, 1.95, 1.99, 1.99]}, "largest_move_of_a_host_atom_Å": 3.48, "the_cell's_moment_μB": 0, "highest_filled_orbital": {"eV": -0.31, "percent_on_the_guest": 0}, "lowest_empty_orbital": {"eV": 3.09, "percent_on_the_guest": 69}}, "+3": {"no_atom_moved_in_this_functional": true, "nearest_atoms_Å": {"O": [1.92, 1.92, 1.94, 1.94]}, "largest_move_of_a_host_atom_Å": 3.12, "the_cell's_moment_μB": 0, "highest_filled_orbital": {"eV": 1.02, "percent_on_the_guest": 5}, "lowest_empty_orbital": {"eV": 3.41, "percent_on_the_guest": 49}}}}, "HSE06": {"moments_and_shares": "Hirshfeld's and Voronoi's, in our DFT code", "by_charge": {"+5": {"is_settled": false, "nearest_atoms_Å": {"O": [1.94, 1.94, 2.0, 2.0]}, "largest_move_of_a_host_atom_Å": 3.46, "the_cell's_moment_μB": 0, "highest_filled_orbital": {"eV": -0.3, "percent_on_the_guest": 0}, "lowest_empty_orbital": {"eV": 4.42, "percent_on_the_guest": 52}}, "+3": {"is_settled": false, "nearest_atoms_Å": {"O": [1.92, 1.93, 1.93, 1.93, 1.99, 1.99]}, "largest_move_of_a_host_atom_Å": 3.13, "the_cell's_moment_μB": 0, "highest_filled_orbital": {"eV": 1.47, "percent_on_the_guest": 3}, "lowest_empty_orbital": {"eV": 4.74, "percent_on_the_guest": 38}}, "+2": {"is_settled": false, "nearest_atoms_Å": {"O": [2.0, 2.0, 2.0, 2.03]}, "largest_move_of_a_host_atom_Å": 3.09, "the_cell's_moment_μB": 1, "moment_on_the_guest_μB": 0.71, "highest_filled_orbital": {"eV": 3.32, "percent_on_the_guest": 59}, "lowest_empty_orbital": {"eV": 5.08, "percent_on_the_guest": 0}}}}, "DD-RSH-CAM": {"moments_and_shares": "Hirshfeld's and Voronoi's, in our DFT code", "by_charge": {"+5": {"is_settled": false, "nearest_atoms_Å": {"O": [1.93, 1.93, 2.01, 2.01]}, "largest_move_of_a_host_atom_Å": 3.45, "the_cell's_moment_μB": 0, "highest_filled_orbital": {"eV": -0.29, "percent_on_the_guest": 0}, "lowest_empty_orbital": {"eV": 5.9, "percent_on_the_guest": 54}}, "+3": {"is_settled": false, "nearest_atoms_Å": {"O": [1.93, 1.93, 1.93, 1.93, 1.99, 1.99]}, "largest_move_of_a_host_atom_Å": 3.13, "the_cell's_moment_μB": 0, "highest_filled_orbital": {"eV": 1.9, "percent_on_the_guest": 3}, "lowest_empty_orbital": {"eV": 6.23, "percent_on_the_guest": 40}}, "+2": {"is_settled": false, "nearest_atoms_Å": {"O": [2.0, 2.0, 2.01, 2.03]}, "largest_move_of_a_host_atom_Å": 3.09, "the_cell's_moment_μB": 1, "moment_on_the_guest_μB": 0.73, "highest_filled_orbital": {"eV": 3.59, "percent_on_the_guest": 61}, "lowest_empty_orbital": {"eV": 6.61, "percent_on_the_guest": 0}}}}}, "structure": {"host": {"relaxed_in": "r²SCAN", "relaxed_by": "our DFT code", "cell": {"a": 4.412, "c": 2.87}, "sites": [["Ge", "2a", 0, 0, 0], ["O", "4f", 0.3061, 0.3061, 0]], "starting_structure": "a measured one from the Crystallography Open Database"}, "defect_in_r²SCAN": {"supercell_vectors_Å": [[0.0, 8.823, -5.74], [8.823, 0.0, -5.74], [-8.823, 0.0, -5.74]], "the_16_nearest_atoms_from_the_guest_by_charge_Å": {"+5": [["O", -0.85, -0.9, -1.51], ["O", 0.85, 0.9, -1.51], ["O", -1.43, 1.35, 0.01], ["O", 1.43, -1.35, 0.01], ["O", -0.85, -1.06, 1.46], ["O", 0.85, 1.06, 1.46], ["Ge", 0.0, 0.0, -2.98], ["O", 3.03, 1.3, -0.06], ["O", -3.03, -1.3, -0.06], ["Ge", -0.09, -1.8, 2.93], ["Ge", 0.09, 1.81, 2.93], ["O", 1.41, 3.15, -0.07], ["O", -1.41, -3.15, -0.07], ["O", 1.56, -1.26, 2.82], ["O", -1.56, 1.26, 2.82], ["O", -1.35, 1.33, -2.91]], "+3": [["O", -1.0, -0.97, 1.32], ["O", 1.01, 0.96, 1.32], ["O", -0.9, -0.88, -1.47], ["O", 0.9, 0.89, -1.47], ["O", -1.39, 1.41, 0.09], ["O", 1.39, -1.41, 0.09], ["Ge", 0.0, 0.0, -2.86], ["Ge", -0.25, -1.11, 2.99], ["Ge", 0.25, 1.11, 2.99], ["O", -1.33, 1.36, -2.79], ["O", 1.33, -1.36, -2.79], ["O", 1.39, 3.1, 0.05], ["O", -1.39, -3.1, 0.05], ["O", -3.13, -1.38, 0.03], ["O", 3.13, 1.38, 0.03], ["Ge", -2.23, 2.23, -1.38]]}}}, "notes": {"on all the methods": ["Charges from +5 to +1 were calculated, in a supercell of 96 atoms whose images lie 10.5 Å apart. There, at one mean-value k-point, away from Γ, VASP relaxed 75 defect structures with PBEsol, and then, with r²SCAN, the best at each charge that the defect held. A relaxation stops, often at its first step in the second functional, once it is predicted to gain under 4 meV more in the first or 8 meV in the second (16 after its first step), and that gain is counted. One that runs out of steps may have up to 50 meV left. The size correction (after Kumagai and Oba) uses a static permittivity of 10.5 to 14.3 by axis. Of the structures in PBEsol, 52 began from random places, at charges of +5, +4, +3, +2 and +1, and four of these came to no usable end. Where PBEsol left other forms near the best there, the lowest few were relaxed in r²SCAN too. Last, six in PBEsol began from the best structure of a nearby charge. That stage found no clearly lower state that is counted. After all that, five more structures were supplied, since other runs of ours suggested a lower state or a further stable charge. At +3 there was one that we had reached by relaxations, at this charge or others, from a structure that a separate search of ours by DFT had found for the same defect in another supercell. At +2 and +1 there were two that we had reached by relaxations, at this charge or others, from a starting structure with the guest in a host atom's place and that atom beside it. At +5 and +4 there were two that we had reached by relaxations, at this charge or others, from a structure that our searches by DFT had found for another guest in this crystal. Each was relaxed in r²SCAN in the first supercell and, if it was sound there, in the larger one, which decides. Each form that we had reached so was also tried in PBEsol at any nearby charge where it seemed promising, and only the best were supplied.", "But for what was supplied, only its likeliest places and some random ones were calculated, so a lower one may have been missed.", "A guest that takes a host atom's site, and leaves that atom between the others, can count as this defect too, but the search often misses such forms. The values aren't compared with those of the two as separate defects, which may cost less.", "Only the nearest neighbours are listed, so longer bonds may be left out.", "Every value leaves out spin–orbit coupling, which in r²SCAN hardly changes the host's gap. It is strong in the 5d shell of Ta, so any level or spin that involves that shell is less sure.", "The host was relaxed with its symmetry kept. On a coarser k-mesh that both codes took, VASP's gap with the supercell's PAW files differs from our DFT code's in HSE06 by −0.042 eV (−1.1%), and in DD-RSH-CAM by −0.134 eV (−2.6%). The conduction-band bottom is set by our DFT code's gap, so depths below it from VASP's cells would change by as much against VASP's own.", "DD-RSH-CAM's share of exact exchange comes from the electronic permittivity in r²SCAN, and wasn't made self-consistent. Fitted to the screening in the random-phase approximation on r²SCAN's bands, its inverse range is 1.53 Å⁻¹.", "The search can still miss a lower structure. In 91 settled defects of a random sample, twelve further random starting structures at each charge that they held lowered the least energy at some Fermi level by over 0.1 eV in 11, in r²SCAN's first supercell. The median of those falls was 0.4 eV (17% of the gap), and the largest 1.9 eV. Counting unstable charges too, 27 of 424 states fell by over 0.1 eV. This record's values include no such further random structures.", "To scale any error here, 0.1 eV is 2.7% of this crystal's gap in HSE06. The tests and other runs of ours that the methods' notes cite mostly used earlier builds of the programs."], "on r²SCAN": ["Aligned by the mean electrostatic potential, HSE06's valence-band top lies 0.94 eV below r²SCAN's, and its conduction-band bottom 0.34 eV above r²SCAN's, whose gap is 2.48 eV with the supercell's settings. Unless it is said below, a deep level stays put while those edges move, so its depth changes by that edge's shift.", "With r²SCAN, VASP also relaxed the states that are stable or nearly so in a larger supercell, of 234 atoms whose images lie 13.5 Å apart, and corrected them likewise. That changed their energies by −0.13 eV at +5, −0.13 eV at +4, −0.32 eV at +3, −0.31 eV at +2 and −0.36 eV at +1. One more state was run in that cell, but at a charge of +2, a carrier that was held in the first cell didn't stay localised there by our test, which can be too strict, so its energy is less sure. The results include those changes, while the structures and the relaxation that follows a capture are the first cell's. Any other charge takes the change of the nearest one that was repeated. Counting from the valence-band top, the first cell alone gave (+5/+3) at 2.41 eV; (+3/+2) at 3.66 eV; (+2/+1) not settled; (+1/0) not settled. A still larger cell might move the formation energy by up to as much again, either way.", "The level (+5/+3) takes more than one electron at once (negative U), and there the charge +4 lies 0.49 eV higher. The level (+3/+1) isn't given: a further electron may well be held like the one before it, but this method can't show how deeply. It isn't known whether the defect can turn negative.", "At a charge of +5, it has 6 O at 1.95 to 1.99 Å, and one Ge atom has moved 3.5 Å away from it.", "At a charge of +1 it or the atoms near it can rearrange, but the best such structure that was found misses being stable by 0.33 eV where it comes nearest: it has 6 O at 1.93 to 2.08 Å, and one Ge atom has moved 2.6 Å away from it.", "From its element at 0 K, whatever else that would form, it costs 4.00 eV less.", "At a charge of +4 the defect can capture an electron from the conduction-band bottom, which frees 1.94 eV. Its luminescence isn't settled, since in one parabola the forces would account for under half of the relaxation within the cell (as where a bond forms or breaks, or more rarely where one k-point sets the two states' unlike orientations apart in energy). The atoms then move, by 9.7 amu^½ Å in mass-weighted distance. Any error in HSE06's gap passes into these energies. This capture is at the level (+4/+3), 1.82 eV above the valence-band top and 1.94 eV below the conduction-band bottom. That isn't among the levels above, since the state at a charge of +4 misses being stable by 0.49 eV where it comes nearest.", "Where Ta has a partly filled d or f shell, its levels are less sure, since r²SCAN misplaces such a shell. At a charge of +5 the correction for the cell's size is 4.1 eV. It takes the charge as a point, and hasn't been tested here at so high a charge, so what rests on that state is less sure than usual.", "These further numbers aren't settled. By r²SCAN's own states, at +5, +4, +3, +2 and +1, (+2/+1) lies 0.25 eV inside the conduction band.", "Whether a charge more negative than +1 is stable isn't known, since that turns on an energy that this method can't give.", "These numbers aren't settled, and are only for information. With the Fermi level at the valence-band top, the formation energy came out at 5.35 eV or less at a charge of +1 and 9.08 eV or less at 0. A bound isn't a run's energy, but that of the next charge with a weakly bound carrier added.", "O₂ is taken as no richer than at 1000 K and 1 bar, and all else is at 0 K. With the Fermi level less than 1.32 eV above the valence-band top its energy is below zero, so it would form until it had pushed the Fermi level back.", "The size correction reaches 4.1 eV in the first supercell, so the energy at a charge of +5, +4 and +3 is less sure. HSE06 often makes so wide a gap too narrow, by a few tenths of an eV or, in the widest, by over 2 eV, so levels may lie further from one edge or both than is given, and one just inside the true gap may be missed. The edges' error also passes into the formation energies of charged states, and of those with a shallow or localised carrier.", "The chemical potentials rest on energies at 0 K in r²SCAN, by our DFT code, of the elements, the host and any competing phases, each relaxed within its symmetry and searched for lower magnetic states in small cells. Those phases were picked from lists of known and predicted crystals by earlier calculations and learned potentials' estimates, so one may have been missed. Unmeasured cells that seem to be only the host with a little of the guest weren't counted.", "At a charge of +5 and +3 it has in effect taken one Ge's site in the first supercell, so the atom without a site is the host's.", "At a charge of +2 it has pushed one Ge so far that it may have taken that atom's site, and left that atom as the interstitial. The two may then cost less apart."], "on HSE06": ["Our DFT code then relaxed the perfect cell and ten of the defect's structures in HSE06, on the same lattice. The perfect cell's atoms moved by up to 0.01 Å, which gained 0.04 eV, and the defect's structures were given the same moves beforehand. The valence-band top and the gap of 3.78 eV are HSE06's by our DFT code for the crystal's own cell, whose atoms were relaxed likewise, but on a k-mesh and with its symmetry kept. That widened the gap by 0.02 eV.", "The study in r²SCAN has these doubts. Whether a charge more negative than +1 is stable isn't known, since that turns on an energy that this method can't give. The hybrid started only from what was supplied, and from that study's structures, so a level beside a charge of 0 isn't settled here either.", "At each structure's end our DFT code searched for a lower electronic state, with the net spin free. The atoms were held in that search, so it can miss a state that is lower only once they have moved. For the states that count it found none more than 0.03 eV lower.", "Last, this hybrid relaxed the defect straight from each supplied structure. At +5, +4, +3, +2 and +1 that gave the state that counts, whose gain on relaxing is from there.", "With r²SCAN, VASP also relaxed the states that are stable or nearly so in a larger supercell, of 234 atoms whose images lie 13.5 Å apart, and corrected them likewise. That changed their energies by −0.13 eV at +5, −0.13 eV at +4, −0.32 eV at +3, −0.31 eV at +2 and −0.36 eV at +1. One more state was run in that cell, but at a charge of +2, a carrier that was held in the first cell didn't stay localised there by our test, which can be too strict, so its energy is less sure. HSE06 wasn't run in that cell, and its energies at those charges are given the same changes. Any other charge takes the change of the nearest one that was repeated.", "As the Fermi level rises through the gap, the defect's charge seems to go from +5 to +3, then +2, then +1, then 0. (+5/+3) lies 2.33 eV above the valence-band top and 1.44 eV below the conduction-band bottom. It takes more than one electron at once (negative U), and there the charge +4 lies 0.34 eV higher. (+3/+2) lies 3.57 eV above the valence-band top and 0.21 eV below the conduction-band bottom. (+2/+1) isn't settled: at a charge of +1, a further electron may well be held like the one before it, but this method can't show by how much. (+1/0) isn't settled: at a charge of +1, a further electron may well be held like the one before it, but this method can't show by how much. It isn't known whether the defect can turn negative.", "Counting from the valence-band top, the study from r²SCAN's energies, in HSE06's gap of 3.76 eV on r²SCAN's structure, has (+5/+3) at 2.31 eV; (+3/+1) not settled; (+1/0) not settled. Not all of that study's levels are settled.", "At a charge of +3, it has 6 O at 1.92 to 1.99 Å, and one Ge atom has moved 3.1 Å away from it. At a charge of +5, it has 6 O at 1.94 to 2.00 Å, and one Ge atom has moved 3.5 Å away from it.", "At a charge of +1 it can rearrange, but the best such structure that was found misses being stable by 0.47 eV where it comes nearest: it has 6 O at 1.92 to 2.08 Å, and one Ge atom has moved 2.6 Å away from it.", "The defect's own relaxation in HSE06 gained 0.14 eV at +5, 0.13 eV at +4, 0.05 eV at +3, 0.05 eV at +2 and 0.07 eV at +1.", "The following capture's numbers are only for information, and aren't settled, since one of its two states isn't counted as stable. At a charge of +3 the defect can capture a hole from the valence-band top, which frees 1.99 eV. Of that relaxation, 0.48 eV is the correction for the cell's size, mostly for the ions' polarisation beyond it. The motion and its forces are only those within the cell. By the forces that set off that motion, the phonons' mean energy is 63 meV, and so the Huang–Rhys factor is 29. That makes the band 0.79 eV wide at half its height in the cold, and 0.86 eV at 300 K. The two states' parabolas cross 0.01 eV up, which is the classical barrier to capture without light. Any error in HSE06's gap passes into these energies. That isn't among the levels above, since the state at a charge of +4 misses being stable by 0.34 eV where it comes nearest. In that state, with one unpaired electron and 72% of the atoms' spin on one Ta, it has 6 O at 1.99 to 2.05 Å, and one Ge atom has moved 3.5 Å away from it.", "Where Ta has a partly filled d or f shell, its levels are less sure, since its starting structures and spins come mostly from semilocal functionals, and a hybrid too can misplace such a shell. At a charge of +5 the correction for the cell's size is 3.3 eV. It takes the charge as a point, and hasn't been tested here at so high a charge, so what rests on that state is less sure than usual.", "These further numbers aren't settled. By HSE06's own states, at +5, +4, +3, +2 and +1, (+2/+1) lies 0.39 eV inside the conduction band.", "HSE06 often makes so wide a gap too narrow, by a few tenths of an eV or, in the widest, by over 2 eV, so levels may lie further from one edge or both than is given, and one just inside the true gap may be missed.", "At a charge of +5, +3 and +2 it has in effect taken one Ge's site in the first supercell, so the atom without a site is the host's."], "on DD-RSH-CAM": ["Our DFT code then relaxed the perfect cell and ten of the defect's structures in DD-RSH-CAM, on the same lattice. The perfect cell's atoms moved by up to 0.01 Å, which gained 0.12 eV, and the defect's structures were given the same moves beforehand. The valence-band top and the gap of 5.19 eV are DD-RSH-CAM's by our DFT code for the crystal's own cell, whose atoms were relaxed likewise, but on a k-mesh and with its symmetry kept. That widened the gap by 0.04 eV. DD-RSH-CAM's share of exact exchange falls from 100% at short range to 25% at long range, which is the inverse of the crystal's electronic permittivity, and is half way between at 0.3 Å.", "The study in r²SCAN has these doubts. Whether a charge more negative than +1 is stable isn't known, since that turns on an energy that this method can't give. The hybrid started only from what was supplied, and from that study's structures, so a level beside a charge of 0 isn't settled here either.", "At each structure's end our DFT code searched for a lower electronic state, with the net spin free. The atoms were held in that search, so it can miss a state that is lower only once they have moved. For the states that count it found none more than 0.03 eV lower.", "Last, this hybrid relaxed the defect straight from each supplied structure. At +5, +4, +3, +2 and +1 that gave the state that counts, whose gain on relaxing is from there.", "With r²SCAN, VASP also relaxed the states that are stable or nearly so in a larger supercell, of 234 atoms whose images lie 13.5 Å apart, and corrected them likewise. That changed their energies by −0.13 eV at +5, −0.13 eV at +4, −0.32 eV at +3, −0.31 eV at +2 and −0.36 eV at +1. One more state was run in that cell, but at a charge of +2, a carrier that was held in the first cell didn't stay localised there by our test, which can be too strict, so its energy is less sure. DD-RSH-CAM wasn't run in that cell, and its energies at those charges are given the same changes. Any other charge takes the change of the nearest one that was repeated.", "As the Fermi level rises through the gap, the defect's charge seems to go from +5 to +3, then +2, then +1, then 0. (+5/+3) lies 3.34 eV above the valence-band top and 1.86 eV below the conduction-band bottom. It takes more than one electron at once (negative U), and there the charge +4 lies 0.27 eV higher. (+3/+2) lies 4.45 eV above the valence-band top and 0.74 eV below the conduction-band bottom. (+2/+1) isn't settled: at a charge of +1, a further electron may well be held like the one before it, but this method can't show by how much. (+1/0) isn't settled: at a charge of +1, a further electron may well be held like the one before it, but this method can't show by how much. It isn't known whether the defect can turn negative.", "Counting from the valence-band top, the study from r²SCAN's energies, in HSE06's gap of 3.8 eV, has (+5/+3) at 2.31 eV; (+3/+1) not settled; (+1/0) not settled. That puts (+5/+3) 1.44 eV below HSE06's conduction-band bottom. Not all of that study's levels are settled.", "At a charge of +3, it has 6 O at 1.93 to 1.99 Å, and one Ge atom has moved 3.1 Å away from it. At a charge of +5, it has 6 O at 1.93 to 2.01 Å, and one Ge atom has moved 3.4 Å away from it.", "At a charge of +1 it can rearrange, but the best such structure that was found misses being stable by 0.36 eV where it comes nearest: it has 6 O at 1.92 to 2.09 Å, and one Ge atom has moved 2.6 Å away from it.", "The defect's own relaxation in DD-RSH-CAM gained 0.34 eV at +5, 0.36 eV at +4, 0.13 eV at +3, 0.15 eV at +2 and 0.21 eV at +1.", "The following capture's numbers are only for information, and aren't settled, since one of its two states isn't counted as stable. At a charge of +3 the defect can capture a hole from the valence-band top, which frees 3.07 eV. Of that relaxation, 0.42 eV is the correction for the cell's size, mostly for the ions' polarisation beyond it. The motion and its forces are only those within the cell. By the forces that set off that motion, the phonons' mean energy is 62 meV, and so the Huang–Rhys factor is 32. That makes the band 0.83 eV wide at half its height in the cold, and 0.90 eV at 300 K. The two states' parabolas cross 0.15 eV up, which is the classical barrier to capture without light. Any error in DD-RSH-CAM's gap passes into these energies. This capture is at the level (+4/+3), 3.07 eV above the valence-band top and 2.12 eV below the conduction-band bottom. That isn't among the levels above, since the state at a charge of +4 misses being stable by 0.27 eV where it comes nearest. In that state, with one unpaired electron and 75% of the atoms' spin on one Ta, it has 6 O at 1.99 to 2.06 Å, and one Ge atom has moved 3.4 Å away from it.", "Where Ta has a partly filled d or f shell, its levels are less sure, since its starting structures and spins come mostly from semilocal functionals, and a hybrid too can misplace such a shell. At a charge of +5 the correction for the cell's size is 3.4 eV. It takes the charge as a point, and hasn't been tested here at so high a charge, so what rests on that state is less sure than usual.", "These further numbers aren't settled. By DD-RSH-CAM's own states, at +5, +4, +3, +2 and +1, (+2/+1) lies 0.28 eV inside the conduction band.", "In our tests on oxides of Zn, Cd or main-group metals, DD-RSH-CAM's gap was usually wider than the measured one, in nine of them by 0.7 eV on average. So this gap may be too wide, and levels may lie nearer one edge or both than is given.", "At a charge of +5, +3 and +2 it has in effect taken one Ge's site in the first supercell, so the atom without a site is the host's."]}, "run_times": ["HSE06 single point, with a search for lower states, in our DFT code (96 atoms): 311 s on 8 vCPUs (AMD EPYC).", "HSE06 relaxation, with a search for lower states, in our DFT code, 6 runs (96 to 97 atoms): 208 to 2,888 s each on 8 vCPUs (AMD EPYC, Intel Xeon).", "HSE06 band edges of the host in our DFT code (6 atoms): 5 s on 16 vCPUs (AMD EPYC).", "HSE06 relaxation of the host's own cell in our DFT code (6 atoms): 18 s on 8 vCPUs (AMD EPYC).", "HSE06 band edges of the host in our DFT code (6 atoms): 11 s on 8 vCPUs (AMD EPYC).", "DD-RSH-CAM single point, with a search for lower states, in our DFT code (96 atoms): 430 s on 8 vCPUs (AMD EPYC).", "DD-RSH-CAM relaxation, with a search for lower states, in our DFT code, 6 runs (96 to 97 atoms): 293 to 5,710 s each on 8 vCPUs (AMD EPYC, Intel Xeon).", "DD-RSH-CAM band edges of the host in our DFT code (6 atoms): 8 s on 16 vCPUs (AMD EPYC).", "DD-RSH-CAM relaxation of the host's own cell in our DFT code (6 atoms): 23 s on 8 vCPUs (AMD EPYC).", "DD-RSH-CAM band edges of the host in our DFT code (6 atoms): 26 s on 8 vCPUs (AMD EPYC).", "HSE06 relaxation, with a search for lower states, in our DFT code, 6 runs (97 atoms): 17 to 31 s each on one H100.", "HSE06 single point, with a search for lower states, in our DFT code (97 atoms): 16 s on one H100.", "DD-RSH-CAM relaxation, with a search for lower states, in our DFT code, 6 runs (97 atoms): 27 to 63 s each on one H100.", "DD-RSH-CAM single point, with a search for lower states, in our DFT code (97 atoms): 47 s on one H100.", "HSE06 single point of a reference in our DFT code (1 atoms): 27 s on 8 vCPUs (AMD EPYC).", "r²SCAN single point, with a search for lower states, in our DFT code, 4 runs (96 to 97 atoms): 49 to 172 s each on 8 vCPUs (AMD EPYC, AMD EPYC 9755, Intel Xeon).", "r²SCAN single point of a reference in our DFT code (1 atoms): 4 s on 8 vCPUs (AMD EPYC).", "G₀W₀ of the host in our DFT code (6 atoms): 15 s on 16 vCPUs (Intel Xeon).", "G₀W₀ of a doped supercell in our DFT code, 2 runs (97 atoms): 77 to 123 s each on 16 vCPUs (AMD EPYC 9755, Intel Xeon)."]}